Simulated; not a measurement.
{"material": "P4/mbm YB₄(001) on I4₁md NbP(001)", "family": "joints between two conductors", "design": {"substrate": "NbP", "film": "YB4", "fit": 1}, "method": "One abrupt interface between two stoichiometric slabs in vacuum, at 0 K, with the film strained to the substrate. Indices are on the axes of each space group's standard setting. Each crystal was relaxed beforehand in r²SCAN+rVV10 in VASP. The learned potential PET-MAD ranked its faces and endings, and with D3 chose the arrangement, and but for magnetic metals and some other magnets set the film's thinning and inner displacements and each slab's far face, which DFT holds as they are. On earlier builds of our DFT code (PAW, 480 eV, dipole correction), r²SCAN+rVV10 first relaxed up to 6 Å on each side of the interface, and the same atoms of each slab alone, for up to three pairs of endings. The reported pair is the one that then had the highest work of separation less the cost of its two cuts, which is the potential's less what the bare slabs gain in DFT. The (001) of NbP is cut with its metal outermost. Wherever its bare slab's outer plane isn't yet wholly of P, the method starts that slab again with its outer bilayer slid and turned over, so that each Nb lies over an atom of P in the next bilayer, and each P over one of Nb. The film is then joined to the substrate again. PET-MAD, with D3, tries 48 placings of the two relaxed slabs as rigid bodies, and r²SCAN+rVV10 relaxes the best. That cell ends 1.38 J/m² above the first, so the first is reported. In the reported joined cell, NbP's outer plane is still wholly of Nb. The other bare slab is the search's own, and may not be its lowest.", "check_against_measurements": {"summary": "The works were compared with published values for 30 pairs. The 6 pairs of solid elements, whose values rest on estimated surface energies, were 0.27 J/m² off (root mean square), but the 24 of a metal on a carbide, nitride or boride, mostly measured as liquid drops and then raised by 28% (the median by which the solid metals' calculated surface energies exceed their liquids' measured surface tensions), were 1.3 J/m² too high on average, and their differences hardly beat predicting none (1.15 against 1.26 J/m²). The work functions of 41 faces, nearly all of elements, were 0.31 eV off, and 0.11 eV too low on average. Works between other compounds, and the distance, are unchecked. About a fifth of the library was added after this comparison: most of its magnets, ordered alloys and semimetals, every crystal of over 24 atoms, and those with Pr, Nd or a noble gas.", "properties": {"work of separation": {"bar": "missed, with an error in a change of 1.18 J/m², against a bar of 0.45 and 1.44 for predicting no change", "least_change_taken_as_resolved": "1.45 J/m²"}, "contact potential": {"bar": "missed, with an error in a change of 0.41 eV, against a bar of 0.30 and 0.82 for predicting no change", "least_change_taken_as_resolved": "0.45 eV"}}}, "warnings": ["Nothing tests how far the two crystals would react in time, or whether this interface could be grown. Other faces, endings or oxygen contents can give very different values."], "caution": "Some of these results are doubtful; see the notes after them.", "substrate": {"formula": "NbP", "space_group": "I4_1md", "lattice_lengths_A": [3.334, 3.334, 11.399], "face": "(001)", "cells_in_the_ending": 1, "outer_planes_before_relaxing": "Nb, P at 0.9 Å, Nb at 2.8 Å", "on_the_relaxed_bare_face": "each element's outermost atom lies at a depth of 0.0 Å for P and 0.9 Å for Nb", "bare_work_function_eV": 4.58}, "film": {"formula": "YB4", "space_group": "P4/mbm", "lattice_lengths_A": [7.096, 7.096, 4.013], "face": "(001)", "cells_in_the_ending": 1, "outer_planes_before_relaxing": "B₂, B₁₂ at 1.2 Å, B₂ at 2.4 Å", "on_the_relaxed_bare_face": "each element's outermost atom lies at a depth of 0.0 Å for B and 2.9 Å for Y", "note": "The lattice lengths are the unstrained crystal's, and the bare levels the strained film's.", "bare_work_function_eV": 4.66}, "fit": "2 cells of YB₄(001) on 9 of NbP(001), with [1-10] along [010], in 100.1 Å² and 210 atoms; the film is strained by −0.3% and −0.3% in the plane and +0.4% along its normal", "values": {"work_of_separation_J_per_m2": 2.84, "shortest_distance_across_A": 1.87, "contact_potential_eV": 0.07}, "standard_errors": {}, "definitions": {"work_of_separation_J_per_m2": "The energy to part the interface into two relaxed slabs, with the film still strained.", "shortest_distance_across_A": "The shortest distance between an atom of the substrate and one of the film.", "contact_potential_eV": "The film's work function less the substrate's, on the bare faces that join."}, "search": ["the learned potential PET-MAD, with D3's dispersion, relaxed 32 placings of 3 pairs of endings, and has a work of separation of 4.49 J/m² for this one, against its own bare slabs", "NbP ends, before relaxing and in one cell of its face, in Nb, P at 0.9 Å, Nb at 2.8 Å", "YB₄ ends, before relaxing and in one cell of its face, in B₂, B₁₂ at 1.2 Å, B₂ at 2.4 Å"], "other_endings": [], "bonding": "shortest distance across 1.87 Å (B–P, the film's atom first); contacts within 1.17 times their covalent radii and 0.7 Å of both atoms' shortest: B–P 4.0 per nm² at 1.87–1.88 Å, B–Nb 52.0 per nm² at 2.21–2.79 Å", "structure": {"cell_A": [[10.003, 0.0, 0.0], [0.0, 10.003, 0.0], [0.0, 0.0, 38.4]], "symbols": "P Nb P Nb P Nb P Nb P Nb P Nb P Nb P Nb P Nb P Nb P Nb P Nb P Nb P Nb P Nb P Nb P Nb P Nb P Nb P Nb P Nb P Nb P Nb P Nb P Nb P Nb P Nb P Nb P Nb P Nb P Nb P Nb P Nb P Nb P Nb P Nb P Nb P Nb P Nb P Nb P Nb P Nb P Nb P Nb P Nb Y Y Y Y B B B B B B B B B B B B B B B B Y Y Y Y B B B B B B B B B B B B B B B B Y Y Y Y B B B B B B B B B B B B B B B B Y Y Y Y B B B B B B B B B B B B B B B B Y Y Y Y B B B B B B B B B B B B B B B B Y Y Y Y B B B B B B B B B B B B B B B B", "substrate_atoms": 90, "positions_from_the_learned_potential_A": [[1.67, 1.66, 7.09], [3.34, 3.33, 7.97], [0.0, 1.66, 9.91], [1.67, 3.33, 10.87], [0.0, 0.0, 12.76], [1.67, 1.67, 13.71], [1.66, 0.0, 15.61], [3.28, 1.68, 16.57], [1.66, 1.72, 18.57], [3.35, 3.35, 19.89], [1.67, 4.99, 7.09], [3.34, 6.66, 7.97], [0.0, 4.99, 9.91], [1.67, 6.66, 10.87], [0.0, 3.33, 12.76], [1.67, 5.0, 13.71], [1.66, 3.33, 15.61], [3.28, 4.99, 16.57], [1.66, 4.96, 18.57], [3.37, 6.66, 19.37], [1.67, 8.33, 7.09], [3.34, 9.99, 7.97], [0.0, 8.33, 9.91], [1.67, 10.0, 10.87], [0.0, 6.67, 12.76], [1.67, 8.34, 13.71], [1.66, 6.67, 15.61], [3.31, 8.34, 16.55], [1.66, 8.34, 18.48], [3.37, 0.01, 19.38], [5.0, 1.66, 7.09], [6.67, 3.33, 7.97], [3.34, 1.66, 9.91], [5.0, 3.33, 10.87], [3.33, 0.0, 12.76], [5.0, 1.67, 13.71], [4.97, 10.0, 15.61], [6.66, 1.67, 16.51], [4.98, 1.69, 18.3], [6.66, 3.34, 19.38], [5.0, 4.99, 7.09], [6.67, 6.66, 7.97], [3.34, 4.99, 9.91], [5.0, 6.66, 10.87], [3.33, 3.33, 12.76], [5.0, 5.0, 13.71], [4.95, 3.33, 15.6], [6.66, 4.99, 16.51], [4.98, 4.97, 18.3], [6.66, 6.66, 19.26], [5.0, 8.33, 7.09], [6.67, 9.99, 7.97], [3.34, 8.33, 9.91], [5.0, 10.0, 10.87], [3.33, 6.67, 12.76], [5.0, 8.34, 13.71], [4.97, 6.67, 15.61], [6.66, 8.34, 16.55], [4.96, 8.34, 18.42], [6.66, 10.0, 19.29], [8.34, 1.66, 7.09], [0.0, 3.33, 7.97], [6.67, 1.66, 9.91], [8.34, 3.33, 10.87], [6.67, 0.0, 12.76], [8.34, 1.67, 13.71], [8.36, 10.0, 15.61], [0.04, 1.68, 16.57], [8.34, 1.69, 18.3], [9.97, 3.34, 19.88], [8.34, 4.99, 7.09], [0.0, 6.66, 7.97], [6.67, 4.99, 9.91], [8.34, 6.66, 10.87], [6.67, 3.33, 12.76], [8.34, 5.0, 13.71], [8.37, 3.33, 15.6], [0.04, 4.99, 16.57], [8.35, 4.97, 18.3], [9.96, 6.66, 19.37], [8.34, 8.33, 7.09], [0.0, 9.99, 7.97], [6.67, 8.33, 9.91], [8.34, 10.0, 10.87], [6.67, 6.67, 12.76], [8.34, 8.34, 13.71], [8.35, 6.67, 15.61], [0.01, 8.34, 16.55], [8.36, 8.34, 18.42], [9.96, 0.01, 19.38], [6.66, 5.2, 31.31], [1.66, 6.51, 31.31], [9.81, 3.36, 31.31], [8.5, 8.36, 31.31], [9.16, 0.86, 30.83], [9.16, 5.86, 30.83], [6.66, 7.47, 29.51], [1.66, 4.25, 29.51], [7.55, 3.36, 29.51], [0.77, 8.36, 29.51], [8.49, 1.92, 29.52], [9.84, 9.79, 29.51], [3.1, 5.18, 29.52], [5.22, 6.53, 29.52], [0.22, 5.18, 29.51], [8.1, 6.53, 29.52], [8.49, 4.79, 29.51], [9.84, 6.92, 29.52], [9.16, 0.86, 28.31], [9.16, 5.86, 28.31], [6.66, 5.18, 27.51], [1.66, 6.52, 27.51], [9.83, 3.36, 27.51], [8.49, 8.36, 27.51], [9.16, 0.86, 26.7], [9.16, 5.86, 26.7], [6.66, 7.48, 25.53], [1.66, 4.24, 25.53], [7.54, 3.36, 25.55], [0.79, 8.36, 25.53], [8.47, 1.92, 25.51], [9.85, 9.78, 25.51], [3.1, 5.18, 25.51], [5.22, 6.56, 25.51], [0.23, 5.18, 25.51], [8.1, 6.56, 25.51], [8.48, 4.79, 25.51], [9.85, 6.93, 25.5], [9.15, 0.84, 24.3], [9.15, 5.88, 24.3], [6.66, 5.26, 23.56], [1.66, 6.53, 23.51], [9.83, 3.35, 23.54], [8.47, 8.36, 23.42], [9.19, 0.84, 22.66], [9.18, 5.86, 22.66], [6.66, 7.49, 21.54], [1.66, 4.19, 21.68], [7.49, 3.35, 21.95], [0.77, 8.35, 21.55], [8.51, 2.03, 21.67], [9.9, 9.79, 21.59], [3.03, 5.18, 21.49], [5.17, 6.52, 21.28], [0.29, 5.18, 21.49], [8.16, 6.52, 21.28], [8.51, 4.67, 21.68], [9.9, 6.92, 21.58], [8.14, 1.55, 20.15], [8.13, 5.14, 20.16], [1.66, 0.2, 31.31], [6.66, 1.51, 31.31], [4.81, 8.36, 31.31], [3.5, 3.36, 31.31], [4.16, 5.86, 30.83], [4.16, 0.86, 30.83], [1.66, 2.47, 29.51], [6.66, 9.25, 29.51], [2.55, 8.36, 29.51], [5.77, 3.36, 29.51], [3.48, 6.92, 29.52], [4.84, 4.79, 29.51], [8.1, 0.18, 29.52], [0.22, 1.53, 29.52], [5.23, 0.18, 29.51], [3.1, 1.53, 29.52], [3.48, 9.79, 29.51], [4.84, 1.92, 29.52], [4.16, 5.86, 28.31], [4.16, 0.86, 28.31], [1.66, 0.18, 27.51], [6.66, 1.52, 27.51], [4.83, 8.36, 27.51], [3.49, 3.36, 27.51], [4.16, 5.86, 26.7], [4.16, 0.86, 26.7], [1.66, 2.47, 25.53], [6.66, 9.23, 25.53], [2.53, 8.36, 25.53], [5.79, 3.36, 25.54], [3.47, 6.93, 25.5], [4.85, 4.79, 25.51], [8.1, 0.16, 25.51], [0.23, 1.53, 25.51], [5.23, 0.16, 25.51], [3.09, 1.54, 25.51], [3.47, 9.78, 25.51], [4.85, 1.92, 25.51], [4.17, 5.88, 24.3], [4.17, 0.84, 24.3], [1.66, 0.17, 23.52], [6.66, 1.43, 23.56], [4.85, 8.36, 23.42], [3.49, 3.36, 23.54], [4.14, 5.86, 22.66], [4.14, 0.84, 22.66], [1.66, 2.51, 21.68], [6.66, 9.26, 21.6], [2.55, 8.35, 21.56], [5.83, 3.35, 21.96], [3.43, 6.92, 21.58], [4.81, 4.67, 21.68], [8.15, 0.19, 21.3], [0.29, 1.52, 21.49], [5.17, 0.19, 21.3], [3.03, 1.52, 21.49], [3.43, 9.79, 21.59], [4.81, 2.04, 21.67], [5.19, 5.14, 20.15], [5.18, 1.55, 20.15]], "relaxed_positions_A": [[1.67, 1.66, 7.09], [3.34, 3.33, 7.97], [0.0, 1.66, 9.91], [1.67, 3.33, 10.87], [0.0, 0.0, 12.76], [1.67, 1.67, 13.71], [1.67, -0.0, 15.61], [3.29, 1.67, 16.59], [1.66, 1.71, 18.59], [3.33, 3.34, 19.94], [1.67, 4.99, 7.09], [3.34, 6.66, 7.97], [0.0, 4.99, 9.91], [1.67, 6.66, 10.87], [0.0, 3.33, 12.76], [1.67, 5.0, 13.71], [1.67, 3.34, 15.62], [3.29, 5.0, 16.59], [1.66, 4.97, 18.59], [3.35, 6.7, 19.43], [1.67, 8.33, 7.09], [3.34, 9.99, 7.97], [0.0, 8.33, 9.91], [1.67, 10.0, 10.87], [0.0, 6.67, 12.76], [1.67, 8.34, 13.71], [1.67, 6.67, 15.61], [3.33, 8.34, 16.55], [1.67, 8.34, 18.43], [3.34, -0.02, 19.44], [5.0, 1.66, 7.09], [6.67, 3.33, 7.97], [3.34, 1.66, 9.91], [5.0, 3.33, 10.87], [3.33, 0.0, 12.76], [5.0, 1.67, 13.71], [4.98, 10.01, 15.61], [6.67, 1.68, 16.53], [4.99, 1.69, 18.34], [6.67, 3.34, 19.43], [5.0, 4.99, 7.09], [6.67, 6.66, 7.97], [3.34, 4.99, 9.91], [5.0, 6.66, 10.87], [3.33, 3.33, 12.76], [5.0, 5.0, 13.71], [4.96, 3.34, 15.6], [6.67, 4.99, 16.53], [4.98, 4.97, 18.34], [6.67, 6.66, 19.33], [5.0, 8.33, 7.09], [6.67, 9.99, 7.97], [3.34, 8.33, 9.91], [5.0, 10.0, 10.87], [3.33, 6.67, 12.76], [5.0, 8.34, 13.71], [4.98, 6.67, 15.61], [6.67, 8.34, 16.58], [4.98, 8.34, 18.46], [6.67, 10.0, 19.35], [8.34, 1.66, 7.09], [0.0, 3.33, 7.97], [6.67, 1.66, 9.91], [8.34, 3.33, 10.87], [6.67, 0.0, 12.76], [8.34, 1.67, 13.71], [8.35, 10.01, 15.61], [0.04, 1.67, 16.59], [8.35, 1.69, 18.35], [10.0, 3.34, 19.93], [8.34, 4.99, 7.09], [0.0, 6.66, 7.97], [6.67, 4.99, 9.91], [8.34, 6.66, 10.87], [6.67, 3.33, 12.76], [8.34, 5.0, 13.71], [8.38, 3.34, 15.6], [0.04, 5.0, 16.59], [8.35, 4.97, 18.34], [9.99, 6.7, 19.43], [8.34, 8.33, 7.09], [0.0, 9.99, 7.97], [6.67, 8.33, 9.91], [8.34, 10.0, 10.87], [6.67, 6.67, 12.76], [8.34, 8.34, 13.71], [8.35, 6.67, 15.61], [-0.0, 8.34, 16.55], [8.35, 8.34, 18.46], [9.99, -0.02, 19.44], [6.66, 5.19, 31.38], [1.66, 6.51, 31.38], [9.81, 3.35, 31.38], [8.5, 8.36, 31.38], [9.16, 0.85, 30.9], [9.16, 5.85, 30.9], [6.66, 7.46, 29.57], [1.66, 4.24, 29.57], [7.55, 3.35, 29.57], [0.77, 8.35, 29.57], [8.49, 1.91, 29.58], [9.84, 9.78, 29.58], [3.1, 5.17, 29.58], [5.23, 6.52, 29.58], [0.23, 5.17, 29.58], [8.1, 6.52, 29.58], [8.49, 4.78, 29.58], [9.84, 6.91, 29.58], [9.16, 0.85, 28.38], [9.16, 5.85, 28.38], [6.66, 5.17, 27.58], [1.66, 6.52, 27.58], [9.83, 3.35, 27.58], [8.49, 8.35, 27.58], [9.16, 0.85, 26.77], [9.16, 5.85, 26.77], [6.66, 7.48, 25.55], [1.66, 4.23, 25.55], [7.54, 3.35, 25.61], [0.79, 8.35, 25.55], [8.48, 1.92, 25.57], [9.86, 9.78, 25.56], [3.09, 5.17, 25.56], [5.23, 6.55, 25.57], [0.23, 5.17, 25.56], [8.1, 6.55, 25.57], [8.48, 4.78, 25.57], [9.85, 6.92, 25.56], [9.16, 0.83, 24.36], [9.15, 5.87, 24.36], [6.66, 5.21, 23.69], [1.66, 6.51, 23.59], [9.85, 3.35, 23.63], [8.49, 8.35, 23.52], [9.17, 0.83, 22.71], [9.17, 5.86, 22.7], [6.66, 7.48, 21.63], [1.66, 4.2, 21.73], [7.48, 3.35, 22.04], [0.78, 8.35, 21.53], [8.48, 2.03, 21.75], [9.89, 9.78, 21.63], [3.05, 5.17, 21.53], [5.2, 6.5, 21.36], [0.27, 5.17, 21.53], [8.13, 6.5, 21.36], [8.48, 4.67, 21.75], [9.89, 6.91, 21.63], [8.2, 1.56, 20.21], [8.2, 5.12, 20.21], [1.66, 0.19, 31.38], [6.66, 1.5, 31.38], [4.81, 8.35, 31.38], [3.5, 3.35, 31.38], [4.16, 5.85, 30.9], [4.16, 0.85, 30.9], [1.66, 2.46, 29.57], [6.66, 9.24, 29.57], [2.55, 8.35, 29.57], [5.77, 3.35, 29.57], [3.49, 6.91, 29.58], [4.84, 4.78, 29.58], [8.1, 0.17, 29.58], [0.22, 1.52, 29.58], [5.23, 0.17, 29.58], [3.1, 1.52, 29.58], [3.49, 9.78, 29.58], [4.84, 1.91, 29.58], [4.16, 5.85, 28.38], [4.16, 0.85, 28.38], [1.66, 0.17, 27.58], [6.66, 1.51, 27.58], [4.83, 8.35, 27.58], [3.49, 3.35, 27.58], [4.16, 5.85, 26.77], [4.16, 0.85, 26.77], [1.66, 2.47, 25.55], [6.66, 9.22, 25.55], [2.53, 8.35, 25.55], [5.79, 3.35, 25.61], [3.47, 6.92, 25.56], [4.85, 4.78, 25.57], [8.1, 0.15, 25.57], [0.23, 1.53, 25.56], [5.23, 0.15, 25.57], [3.09, 1.53, 25.56], [3.47, 9.78, 25.56], [4.85, 1.92, 25.57], [4.17, 5.87, 24.36], [4.17, 0.83, 24.36], [1.66, 0.19, 23.59], [6.66, 1.48, 23.68], [4.84, 8.35, 23.52], [3.48, 3.35, 23.63], [4.16, 5.86, 22.7], [4.16, 0.83, 22.7], [1.66, 2.49, 21.73], [6.66, 9.24, 21.67], [2.55, 8.35, 21.53], [5.84, 3.35, 22.04], [3.44, 6.91, 21.63], [4.85, 4.67, 21.75], [8.13, 0.2, 21.38], [0.27, 1.53, 21.53], [5.2, 0.2, 21.38], [3.05, 1.52, 21.53], [3.43, 9.78, 21.63], [4.85, 2.03, 21.75], [5.13, 5.12, 20.21], [5.13, 1.56, 20.21]], "largest_force_eV_per_A": 0.067}, "notes_on_the_results": {"warnings": ["The joined cell has rearranged, moving an atom of B in YB₄ by 1.2 Å, and another search could end elsewhere.", "The crystals have begun to react or mix, and the values include that. These atoms have lost at least half of their shortest bonds to their own crystal, and are bonded to the other: 4 B of YB₄ (from B to P).", "Alone, the slab of NbP has rearranged, moving an atom of Nb by 2.0 Å. Its bare levels are that slab's, and the work is measured against it.", "The new slab is one more start, and not a search of the face's reconstructions, and the second joined cell is one more placing. A lower joined cell would have a higher work, and could have another line-up and dipole. The comparison with measurements had each search's own bare slabs and joined cell, so it doesn't test a work that is found this way."]}, "run_times": ["structure search with the learned potential PET-MAD and D3 (210 atoms): 523 s on 16 vCPUs (AMD EPYC).", "r²SCAN+rVV10 relaxation of a slab in our DFT code, 3 runs (90 to 210 atoms): 70 to 449 s each on 16 vCPUs (AMD EPYC, Intel Xeon).", "r²SCAN+rVV10 single point of a slab in our DFT code, 2 runs (90 to 210 atoms): 113 to 799 s each on 16 vCPUs (Intel Xeon).", "r²SCAN+rVV10 single point of a slab in our DFT code (120 atoms): 325 s on 16 vCPUs (Intel Xeon).", "r²SCAN+rVV10 single point of a slab in our DFT code, 2 runs (210 atoms): 451 to 663 s each on 16 vCPUs (Intel Xeon).", "r²SCAN+rVV10 single point of a slab in our DFT code, 3 runs (90 to 120 atoms): 73 to 91 s each on 8 vCPUs (AMD EPYC, Intel Xeon).", "r²SCAN+rVV10 relaxation of a slab in our DFT code (90 atoms): 151 s on 8 vCPUs (Intel Xeon).", "search of a film's placings with the learned potential PET-MAD and D3 (210 atoms): 101 s on 16 vCPUs (AMD EPYC).", "r²SCAN+rVV10 relaxation of a slab in our DFT code (210 atoms): 680 s on 16 vCPUs (Intel Xeon)."]}